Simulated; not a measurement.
{"formula": "PdCrGeO6", "space_group": "P4_2nm", "property": "electric field gradients and quadrupole couplings", "method": {"name": "r²SCAN", "program": "dft", "known_error": "In our tests on 74 crystals, none a known magnet or with a U, 83 quadrupole couplings lay typically 10% from the measured ones, but small ones can be far off, and in four salts with nearly degenerate d orbitals Fe's Mössbauer splittings were mostly 1.6 to 3 times too large."}, "notes": ["The gradients are for atoms at rest. Vzz is the tensor's principal value of largest size. A coupling is the size of eQVzz/h, for the isotope's tabulated quadrupole moment Q (Stone, IAEA, INDC(NDS)-0833, 2021). A site's number counts its element's sites in the structure's order.", "The gradients are those of the magnetic state, whose order, uneven filling of the orbitals or slight distortion can give a site a gradient or an asymmetry that the structure's symmetry forbids. Where it makes a site's atoms differ, the largest is given. An NQR line leaves out the hyperfine field of that order, which would split it.", "The remaining notes are on the crystal's structure and ground state.", "r²SCAN can choose the wrong magnetic order, or give one to a crystal that really has none."], "caution": "Some of these results are doubtful; see the notes after them.", "structure": {"cell": {"a": 4.443, "c": 8.908}, "sites": [["Pd", "2a", 0, 0, 0], ["Cr", "2a", 0, 0, 0.3328], ["Ge", "2a", 0, 0, 0.6654], ["O", "4c", 0.1866, 0.1866, 0.501], ["O", "4c", 0.1985, 0.1985, 0.8261], ["O", "4c", 0.1998, 0.1998, 0.1729]], "relaxed_in": "r²SCAN", "starting_structure": "a calculated one from the Alexandria database"}, "values": {"sites": {"Pd": {"Vzz_1e21_V_per_m2": null}, "Cr": {"Vzz_1e21_V_per_m2": -9.11, "asymmetry": 0.23, "isotope": "53Cr", "quadrupole_coupling_size_MHz": 33.0, "highest_NQR_line_MHz": 16.7}, "Ge": {"Vzz_1e21_V_per_m2": -2.38, "asymmetry": 0.97, "isotope": "73Ge", "quadrupole_coupling_size_MHz": 11.3, "highest_NQR_line_MHz": 1.73}, "O1": {"Vzz_1e21_V_per_m2": -12.3, "asymmetry": 0.7, "Vzz_axis": "at right angles to c", "isotope": "17O", "quadrupole_coupling_size_MHz": 7.62, "highest_NQR_line_MHz": 2.12}, "O2": {"Vzz_1e21_V_per_m2": -11.3, "asymmetry": 0.45, "Vzz_axis": "at right angles to c", "isotope": "17O", "quadrupole_coupling_size_MHz": 6.98, "highest_NQR_line_MHz": 2.02}, "O3": {"Vzz_1e21_V_per_m2": -12.3, "asymmetry": 0.72, "Vzz_axis": "at right angles to c", "isotope": "17O", "quadrupole_coupling_size_MHz": 7.63, "highest_NQR_line_MHz": 2.11}}}, "ground_state": {"method": "r²SCAN", "program": "dft", "energy_above_hull_meV_per_atom": 33, "magnetic_order": "antiferromagnetic"}, "notes_on_the_results": {"notes": ["In 10²¹ V/m², Vzz comes out as +2.8 (asymmetry 0.91) at Pd. That isn't given as a value, since it's what is left of large parts that cancel, on which our codes have disagreed.", "By Löwdin's projections, O1's p orbital along the axis of Vzz holds 1.83 electrons, and the two across it 1.56 each on average; O2's p orbital along the axis of Vzz holds 1.79 electrons, and the two across it 1.56 each on average; O3's p orbital along the axis of Vzz holds 1.83 electrons, and the two across it 1.55 each on average. These counts move charge from anions to cations, so they compare only between sites with like neighbours, and to about 0.03 electron. In our tests such counts followed large changes of a gradient, but not always those of about 10%.", "Where the asymmetry is near 1, Vzz's sign and axis say little.", "The remaining notes are on the crystal's structure and ground state.", "Without a U, the gap in r²SCAN of a compound with moments on an open d shell can be several times too narrow."]}, "run_times": {"this_property": ["r²SCAN single point with electric field gradients (36 atoms, 144 k-points, spin-polarised): 33 s on 16 vCPUs (AMD EPYC).", "r²SCAN single point (36 atoms, 144 k-points, spin-polarised): 51 s on 16 vCPUs (AMD EPYC).", "Together these used 22 vCPU-minutes."]}}